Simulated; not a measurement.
{"material": "amorphous Al₆₀La₄₀ oxynitride with 44% N", "family": "silicate glasses and oxynitrides", "design": {"base": "Al", "second": "La", "second_percent": 40, "third": null, "third_percent": 0, "fourth": null, "fourth_percent": 0, "nitrogen": 44}, "nominal_atomic_percent": {"Al": 26.91, "La": 17.94, "N": 24.26, "O": 30.88}, "method": "One cell of this glass, which learned potentials quenched from the melt and DFT then relaxed. One cell's values scatter about the glass's. Springs kept the hot anions from pairing. So fast a quench leaves more disorder than a real glass has, and the composition may really crystallise or unmix. VASP then calculated the cells in r²SCAN+rVV10 at one k-point, without spin. A cell counts as relaxed if no force is over 0.15 eV/Å. A learned potential proposes how the ions follow a strain or a field, and directions in which it slides are pinned. That can leave one cell's modulus a fifth too high. The moduli are Voigt's averages, an upper bound. Neighbours are counted within 1.32 times the cation's usual distance to its three nearest anions, and their means are over the cations. The mean bond length averages each kind of bond's median. The formation energy is from the elements' crystals and molecules, whose runs had their own cutoff and k-meshes, with no correction. The electrons' responses are plain r²SCAN's. The spectrum is of independent electrons on a finer mesh, with the empty bands raised by HSE06's shift. Tauc's line is fitted where α is 30,000 to 200,000 per cm, and no gap is given where it ends well below the cells' lowest transitions. The index is at 633 nm, from ε∞ in a finite field, with that spectrum's dispersion.", "check_against_measurements": {"summary": "Against measurements on dense films and bulk glasses of oxides and oxynitrides, this method's mean error, and its root-mean-square error in a change, were: density 1% low and 5% (45 cases); Young's modulus 18% low and 21% (29 cases); index 1% high and 3% (34 cases); dielectric constant κ 3% low and 37% (76 cases); Tauc gap 13% low and 23% (31 cases, and 1 with no value). Over amorphous materials of all sorts, they were 1% high and 2% for 50 bond lengths, and 1% high and 13% for 53 coordination numbers. No formation energy or thermal conductivity was compared.", "properties": {"density": {"bar": "met", "least_change_taken_as_resolved": "12%"}, "Young's modulus": {"bar": "missed, with an error in a change of 21% (23% among films), against a bar of 11% and 64% for predicting no change", "least_change_taken_as_resolved": "26%"}, "refractive index": {"bar": "missed, with an error in a change of 4.1% among films, against a bar of 3.5% and 19% for predicting no change", "least_change_taken_as_resolved": "7%"}, "dielectric constant κ": {"bar": "missed, with an error in a change of 37% (45% among films), against a bar of 15% and 90% for predicting no change", "least_change_taken_as_resolved": "45%"}, "Tauc gap": {"bar": "missed, with an error in a change of 23%, against a bar of 9% and 39% for predicting no change", "least_change_taken_as_resolved": "26%"}, "mean bond length": {"bar": "missed, with an error in a change of 2.7% among films, against a bar of 2% and 22% for predicting no change", "least_change_taken_as_resolved": "4%"}, "mean coordination number": {"bar": "missed, with an error in a change of 13% (15% among films), against a bar of 10% and 69% for predicting no change", "least_change_taken_as_resolved": "17%"}}}, "known_limit": "In the comparison with measurements, five of nine films with much La or Zr had a calculated κ of 1.6 to 1.8 times the measured one, though two of LaLuO₃ had a third too little. So a rise in κ that comes from adding either may not be real.", "atoms_in_the_cell": {"Al": 26, "La": 17, "N": 23, "O": 30}, "density_g_per_cm3": 4.724, "youngs_modulus_gpa": 116.418, "mean_coordination": 5.093, "mean_bond_length_angstrom": 2.224, "formation_energy_ev_per_atom": -2.521, "static_dielectric_constant": 18.584, "refractive_index": 2.1, "tauc_gap_ev": 3.929, "bulk_modulus_gpa": 101.08, "shear_modulus_gpa": 44.501, "electronic_dielectric_constant": 4.226, "hse06_gap_between_levels_at_gamma_ev": 3.714, "failures": [], "structure_from_the_learned_potential": {"cubic_cell_side_angstrom": 11.096, "positions_angstrom": {"Al": [[1.333, 1.642, 2.242], [5.836, 7.373, 0.5], [4.091, 11.059, 6.395], [4.636, 0.882, 3.168], [2.278, 0.987, 9.209], [3.336, 7.139, 2.607], [8.439, 3.011, 9.105], [1.365, 2.906, 5.172], [2.63, 2.883, 10.797], [8.854, 0.023, 7.871], [10.407, 6.842, 10.962], [1.365, 8.835, 9.499], [4.873, 2.508, 5.607], [0.667, 5.758, 3.877], [0.676, 4.641, 1.607], [6.104, 5.675, 2.769], [5.503, 4.629, 10.657], [7.072, 10.194, 10.119], [10.984, 2.274, 8.011], [2.519, 10.423, 3.809], [8.1, 8.41, 1.354], [7.084, 2.827, 3.583], [8.049, 7.93, 9.245], [7.355, 1.159, 6.336], [7.364, 0.187, 1.777], [0.136, 4.187, 9.616]], "La": [[4.883, 8.451, 8.285], [5.502, 1.751, 8.928], [9.743, 0.37, 3.882], [5.616, 8.858, 3.71], [10.215, 0.417, 10.799], [3.926, 10.356, 0.287], [10.536, 6.406, 7.556], [2.65, 6.374, 10.712], [1.026, 10.518, 6.822], [2.563, 7.508, 5.628], [3.544, 4.055, 3.192], [6.395, 5.862, 6.373], [8.738, 6.904, 3.877], [9.661, 3.822, 5.282], [8.476, 3.991, 0.939], [0.451, 8.661, 2.219], [3.006, 4.322, 7.424]], "N": [[0.751, 8.039, 11.026], [5.33, 2.453, 3.767], [3.116, 2.925, 5.388], [10.843, 5.027, 0.113], [6.984, 3.72, 10.076], [1.234, 2.577, 9.343], [5.564, 0.996, 6.471], [8.542, 9.898, 2.464], [4.532, 6.227, 3.712], [7.148, 8.484, 10.831], [5.423, 10.513, 9.52], [1.012, 4.785, 5.392], [7.509, 4.636, 3.486], [1.831, 3.181, 1.347], [7.857, 1.545, 8.1], [2.775, 8.713, 3.332], [9.475, 6.924, 9.43], [1.831, 6.018, 2.34], [5.615, 10.867, 2.125], [6.815, 7.263, 2.115], [9.955, 3.794, 8.221], [3.501, 1.334, 10.485], [3.462, 9.344, 6.513]], "O": [[3.074, 8.397, 9.686], [5.523, 4.698, 1.365], [0.199, 0.36, 1.743], [2.9, 0.771, 7.558], [9.581, 7.398, 1.413], [3.996, 11.038, 4.577], [7.99, 1.819, 2.361], [4.187, 7.743, 1.143], [0.547, 2.215, 3.733], [8.438, 9.783, 8.935], [0.045, 7.368, 4.283], [2.836, 0.679, 2.56], [1.387, 10.605, 9.603], [1.282, 5.406, 8.835], [8.635, 10.918, 6.128], [4.018, 6.396, 7.045], [3.799, 4.118, 10.152], [6.955, 7.415, 7.982], [7.994, 2.143, 5.0], [0.867, 10.467, 4.461], [9.476, 2.504, 10.568], [0.835, 8.445, 7.807], [0.315, 2.035, 6.327], [7.844, 0.252, 0.074], [10.476, 0.56, 8.297], [10.54, 4.796, 2.971], [6.964, 7.71, 5.028], [5.256, 6.351, 10.27], [5.324, 3.754, 6.831], [8.862, 5.752, 5.961]]}}, "structure_relaxed_by_dft": {"cubic_cell_side_angstrom": 11.075, "positions_angstrom": {"Al": [[1.352, 1.66, 2.218], [5.817, 7.37, 0.489], [4.091, 11.009, 6.382], [4.624, 0.866, 3.153], [2.308, 0.986, 9.212], [3.297, 7.129, 2.585], [8.451, 3.005, 9.119], [1.36, 2.884, 5.176], [2.653, 2.896, 10.77], [8.862, 0.042, 7.859], [10.404, 6.85, 10.943], [1.341, 8.863, 9.528], [4.872, 2.471, 5.59], [0.616, 5.687, 3.909], [0.687, 4.646, 1.599], [6.048, 5.695, 2.749], [5.495, 4.642, 10.623], [7.014, 10.158, 10.084], [11.017, 2.235, 8.077], [2.495, 10.419, 3.777], [8.092, 8.402, 1.333], [7.075, 2.836, 3.554], [8.042, 7.921, 9.219], [7.359, 1.135, 6.293], [7.34, 0.206, 1.731], [0.188, 4.225, 9.566]], "La": [[4.866, 8.419, 8.272], [5.515, 1.731, 8.933], [9.739, 0.435, 3.805], [5.545, 8.823, 3.726], [10.115, 0.306, 10.833], [3.878, 10.316, 0.285], [10.553, 6.488, 7.504], [2.657, 6.362, 10.673], [1.011, 10.521, 6.788], [2.58, 7.456, 5.582], [3.549, 4.036, 3.163], [6.359, 5.84, 6.363], [8.701, 6.748, 3.833], [9.617, 3.722, 5.637], [8.529, 4.015, 0.945], [0.404, 8.629, 2.279], [3.01, 4.268, 7.432]], "N": [[0.734, 8.071, 11.057], [5.321, 2.435, 3.751], [3.12, 2.911, 5.38], [10.883, 5.046, 0.081], [7.001, 3.738, 10.078], [1.313, 2.625, 9.307], [5.576, 0.944, 6.449], [8.641, 9.948, 2.279], [4.493, 6.249, 3.722], [7.133, 8.464, 10.796], [5.364, 10.466, 9.481], [0.943, 4.726, 5.434], [7.434, 4.642, 3.442], [1.852, 3.203, 1.339], [7.896, 1.602, 8.021], [2.746, 8.717, 3.28], [9.501, 6.95, 9.398], [1.805, 6.0, 2.38], [5.612, 10.81, 2.136], [6.799, 7.261, 2.094], [9.978, 3.774, 8.214], [3.536, 1.35, 10.486], [3.501, 9.278, 6.45]], "O": [[3.042, 8.383, 9.667], [5.389, 4.757, 1.35], [0.208, 0.4, 1.719], [2.911, 0.735, 7.554], [9.527, 7.317, 1.403], [3.941, 11.048, 4.576], [7.981, 1.829, 2.33], [4.172, 7.725, 1.137], [0.573, 2.184, 3.734], [8.404, 9.791, 8.923], [0.014, 7.3, 4.343], [2.837, 0.68, 2.527], [1.409, 10.618, 9.671], [1.298, 5.46, 8.786], [8.691, 10.916, 6.106], [3.998, 6.344, 7.041], [3.814, 4.114, 10.089], [6.949, 7.402, 7.964], [7.973, 2.129, 4.954], [0.845, 10.442, 4.439], [9.483, 2.462, 10.56], [0.781, 8.513, 7.843], [0.357, 1.999, 6.375], [7.699, 0.329, 0.002], [10.48, 0.543, 8.339], [10.501, 4.773, 2.927], [6.938, 7.666, 4.985], [5.237, 6.36, 10.229], [5.343, 3.696, 6.825], [8.813, 5.725, 6.015]]}}, "run_times": ["melt and quench on the learned potential PET-MAD-S 1.6 (with VASP's single points, to correct its pressure), 6 runs (96 to 98 atoms): 2,959 to 7,155 s each on 4 vCPUs (AMD EPYC, Intel Xeon).", "r²SCAN+rVV10 relaxation in VASP, 6 runs (96 to 98 atoms): 508 to 1,151 s each on 16 vCPUs (AMD EPYC, Intel Xeon).", "r²SCAN response to a field in VASP, 4 runs (96 to 98 atoms): 2,121 to 3,427 s each on 16 vCPUs (AMD EPYC).", "r²SCAN+rVV10 force constants in VASP, 4 runs (96 to 98 atoms): 994 to 1,428 s each on 16 vCPUs (AMD EPYC).", "r²SCAN+rVV10 elastic constants in VASP, 6 runs (96 to 98 atoms): 945 to 1,803 s each on 16 vCPUs (AMD EPYC, Intel Xeon).", "HSE06 levels in VASP, 4 runs (96 to 98 atoms): 234 to 393 s each on 16 vCPUs (AMD EPYC, Intel Xeon).", "r²SCAN optical spectrum in VASP, 4 runs (96 to 98 atoms): 562 to 1,190 s each on 16 vCPUs (AMD EPYC, Intel Xeon)."]}